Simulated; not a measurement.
{"formula": "Sc6GaS4", "space_group": "Cmcm", "property": "plasma frequency and Fermi velocity", "method": {"name": "r²SCAN", "program": "The DFT code and BoltzTraP2 26.3.1", "known_error": "In our tests on 28 metals, its plasma frequencies missed the measured ones by 13% in the median and were mostly too high, most of all in the magnets Fe and FeSn, at 1.7 and 2.6 times the measured."}, "notes": ["BoltzTraP2 interpolated the bands from 1740 irreducible k-points. The sums over the Fermi surface are at 300 K, without spin–orbit coupling. The plasma frequency is Drude's, unscreened. All electrons are taken to have one mean free path λ, which isn't calculated. Correlations that make electrons heavier are left out."], "values": {"plasma_frequency_eV": 2.38, "rms_fermi_velocity_1e5_m_per_s": 2.78, "resistivity_times_mean_free_path_1e-16_ohm_m2": 26.5, "lowest_plasma_frequency_eV": 1.91, "highest_plasma_frequency_eV": 2.65, "resistivity_times_mean_free_path_along_best_axis_1e-16_ohm_m2": 22.3, "resistivity_times_mean_free_path_along_worst_axis_1e-16_ohm_m2": 38.2}, "structure": {"cell": {"a": 3.652, "b": 12.188, "c": 18.631}, "sites": [["Sc", "4a", 0, 0, 0], ["Sc", "4c", 0, 0.1594, 0.25], ["Sc", "8f", 0, 0.274, 0.5864], ["Sc", "8f", 0, 0.4535, 0.1639], ["Ga", "4c", 0, 0.8308, 0.25], ["S", "8f", 0, 0.0887, 0.1237], ["S", "8f", 0, 0.3612, 0.0413]], "relaxed_in": "r²SCAN", "starting_structure": "a calculated one from the Alexandria database"}, "ground_state": {"method": "r²SCAN", "program": "dft", "energy_above_hull_meV_per_atom": 0, "magnetic_order": "none"}, "notes_on_the_results": {"notes": ["The plasma frequency is 2.65 eV along a, 2.50 along b and 1.91 along c, with a root mean square of 2.38. On their own k-mesh, these sums have 0.53 states per eV and atom at the Fermi level.", "The resistivity times λ is 22.3 × 10⁻¹⁶ Ω m² along a, 23.8 along b and 38.2 along c, with a harmonic mean of 26.5."]}, "run_times": {"this_property": ["r²SCAN single point with band energies, 10 runs (22 atoms, 216 k-points): from 15 s (bands at 54 k-points) to 2.0 min (bands at 870 k-points) on 16 vCPUs, summing to 11 min.", "BoltzTraP2, band interpolation and Boltzmann transport, 5 runs (22 atoms, 12 bands): from 3 s (258 irreducible k-points) to 20 s (1,740 irreducible k-points) on 4 vCPUs (AMD EPYC), summing to 38 s.", "Together these used 3.0 vCPU-hours."]}}